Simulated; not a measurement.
{"formula": "GaTe", "space_group": "C2/m", "property": "point defect", "of": {"defect": "I on Te's site", "site": ["Te", "4i", 0.0409, 0, 0.3253]}, "method": {"name": "r²SCAN+rVV10 supercell at one k-point, searched from several starting structures in PBEsol, corrected for its size, and set against HSE06's band edges", "program": "VASP 6.6.1, with our DFT code for the band edges and the permittivity, and pydefect 0.10.1 for the correction", "known_error": "Twenty donors' levels were 0.15 eV from measured ones on average, but the seven deeper than 0.1 eV were 0.4 off and the worst 1.4; formation energies were 0.5 eV off for Schottky and Frenkel pairs, nearly all in halides, and a like calculation of neutral oxygen vacancies was 0.8 eV off."}, "notes": ["I₂ is taken as no richer than at 1000 K and 1 bar, and all else is at 0 K.", "Only the nearest neighbours are listed, so longer bonds may be left out.", "The remaining notes are on the crystal's structure and ground state.", "The gap in r²SCAN+rVV10 is typically 20 to 30% too narrow, by our tests."], "structure": {"cell": {"a": 17.595, "b": 4.084, "c": 10.543, "beta": 105.3}, "sites": [["Ga", "4i", 0.0629, 0, 0.0824], ["Ga", "4i", 0.2604, 0, 0.6986], ["Ga", "4i", 0.3623, 0, 0.583], ["Te", "4i", 0.0409, 0, 0.3253], ["Te", "4i", 0.3395, 0, 0.3249], ["Te", "4i", 0.345, 0, 0.9482]], "relaxed_in": "r²SCAN+rVV10", "starting_structure": "a measured one from the Crystallography Open Database"}, "values": {"host_band_gap_eV": 1.68, "stable_charges": [1, -1], "transition_levels": [{"charges": "+1/-1", "above_valence_band_eV": 1.28, "below_conduction_band_eV": 0.4}], "formation_energy_with_fermi_level_at_valence_band_top_eV": {"+1": 0.26, "-1": 2.82}, "formation_energy_with_fermi_level_in_mid_gap_eV": 1.1, "growth_for_these_energies": {"favours_the_defect": "most", "chemical_potentials_from_elements_at_0_K_eV": {"I": -1.06, "Te": -0.83}, "in_equilibrium_with": ["elemental Ga", "I₂ gas at 1000 K and 1 bar"]}}, "ground_state": {"method": "r²SCAN+rVV10", "program": "our DFT code", "energy_above_hull_meV_per_atom": 0, "magnetic_order": "none"}, "notes_on_the_results": {"notes": ["Charges from +1 to −1 were calculated, in a supercell of 48 atoms whose images lie 10.7 Å apart. There, at one mean-value k-point, away from Γ, VASP relaxed twelve defect structures with PBEsol, and then, with r²SCAN+rVV10, the best at each charge that the defect held. A relaxation stops, often at its first step in the second functional, once it is predicted to gain under 4 meV more in the first or 8 meV in the second, and that gain is counted. One that runs out of steps may have up to 50 meV left. The size correction (after Kumagai and Oba) uses a static permittivity of 7.7 to 12.3 by axis. Of three sites it is on the one that is lowest at a charge of +1, by 0.02 and 0.10 eV in PBEsol. Its other charges were started only there, and on another site its levels may differ.", "Aligned by the mean electrostatic potential, HSE06's valence-band top lies 0.16 eV below r²SCAN+rVV10's, and its conduction-band bottom 0.24 eV above r²SCAN+rVV10's, whose gap is 1.28 eV with the supercell's settings. These values leave out spin–orbit coupling, which narrows the ground state's gap by 0.05 eV. Unless it is said below, a deep level stays put while those edges move, so its depth changes by that edge's shift.", "The level (+1/−1) takes more than one electron at once (negative U), and there the charge 0 lies 0.37 eV higher by a hydrogen-like estimate.", "At a charge of +1, it has 3 Ga at 2.84 Å, where Te had 3 Ga at 2.68 Å. At a charge of −1, it has 2 Ga at 2.75 Å, where Te had 3 Ga at 2.68 Å (of which 1 Ga is now 3.94 Å away), and one Ga atom has moved 1.3 Å away from the defect's site."]}, "run_times": {"this_property": ["Our DFT code, r²SCAN single point, 2 runs (12 atoms): 7 s (36 k-points) and 12 s (120 k-points) on 4 vCPUs (AMD EPYC).", "Our DFT code, r²SCAN single point with band energies (12 atoms, 36 k-points, bands at 63 k-points): 13 s on 16 vCPUs (AMD EPYC).", "Our DFT code, r²SCAN single point with band energies, 4 runs (12 atoms): from 7 s (36 k-points, bands at 11 k-points) to 15 s (60 k-points, bands at 4 k-points) on 4 vCPUs (AMD EPYC), summing to 44 s.", "Our DFT code, HSE06 single point with band energies (12 atoms, 60 k-points, bands at 5 k-points): 2.7 min on 32 vCPUs (AMD EPYC).", "Our DFT code, r²SCAN DFPT Γ-point phonons, permittivity and Born charges with their ground state (12 atoms, 60 k-points, further k-points of its own for the field's response): 3.0 min on 16 vCPUs (AMD EPYC).", "pydefect, finite-size charge corrections, 11 runs: 2 to 3 s each on 4 vCPUs, summing to 29 s.", "Its runs, timed or not, include those on the perfect crystal, and any on an element, but not those behind its hull of competing phases."]}}